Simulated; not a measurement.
{"formula": "C4H2Cl2N2S", "space_group": "P2_1/c", "property": "electric field gradients and quadrupole couplings", "method": {"name": "r²SCAN+rVV10", "program": "dft", "known_error": "In our tests on 74 crystals, 83 quadrupole couplings of various elements lay typically 10% from the measured ones, and within 25% four times in five, though small ones can be far off."}, "notes": ["The gradients are for atoms at rest. Vzz is the tensor's principal value of largest size. A coupling is the size of eQVzz/h, for the isotope's tabulated quadrupole moment Q (Stone, IAEA, INDC(NDS)-0833, 2021). A site's number counts its element's sites in the structure's order.", "Our tests had no ²H, and no ¹⁴N in a molecule. Where water or a CH₃, NH₃ or NH₄ group turns, a measured coupling is an average, and can be far smaller.", "The remaining notes are on the crystal's structure and ground state.", "In a crystal of molecules, the gap in r²SCAN+rVV10 was typically 35 to 45% narrower than by G₀W₀ in our tests."], "caution": "Some of these results are doubtful; see the notes after them.", "values": {"sites": {"C1": {"Vzz_1e21_V_per_m2": -2.53, "asymmetry": 0.43}, "C2": {"Vzz_1e21_V_per_m2": -2.5, "asymmetry": 0.39}, "C3": {"Vzz_1e21_V_per_m2": -1.93, "asymmetry": 0.38}, "C4": {"Vzz_1e21_V_per_m2": 3.3, "asymmetry": 0.15}, "H1": {"Vzz_1e21_V_per_m2": 2.82, "asymmetry": 0.05, "isotope": "2H", "quadrupole_coupling_size_MHz": 0.195, "highest_NQR_line_MHz": 0.148}, "H2": {"Vzz_1e21_V_per_m2": 2.93, "asymmetry": 0.05, "isotope": "2H", "quadrupole_coupling_size_MHz": 0.203, "highest_NQR_line_MHz": 0.154}, "N1": {"Vzz_1e21_V_per_m2": -8.1, "asymmetry": 0.17, "isotope": "14N", "quadrupole_coupling_size_MHz": 4.01, "highest_NQR_line_MHz": 3.18}, "N2": {"Vzz_1e21_V_per_m2": -8.05, "asymmetry": 0.15, "isotope": "14N", "quadrupole_coupling_size_MHz": 3.98, "highest_NQR_line_MHz": 3.13}, "S": {"Vzz_1e21_V_per_m2": 26.6, "asymmetry": 0.93, "isotope": "33S", "quadrupole_coupling_size_MHz": 44.6, "highest_NQR_line_MHz": 25.3}, "Cl1": {"Vzz_1e21_V_per_m2": 34.6, "asymmetry": 0.2, "Vzz_axis": "towards a neighbouring C", "isotope": "35Cl", "quadrupole_coupling_size_MHz": 68.4, "highest_NQR_line_MHz": 34.4}, "Cl2": {"Vzz_1e21_V_per_m2": 34.6, "asymmetry": 0.2, "Vzz_axis": "towards a neighbouring C", "isotope": "35Cl", "quadrupole_coupling_size_MHz": 68.4, "highest_NQR_line_MHz": 34.4}}}, "structure": {"cell": {"a": 3.752, "b": 17.541, "c": 9.522, "beta": 98.4}, "sites": [["C", "4e", 0.0397, 0.0587, 0.2798], ["C", "4e", 0.0585, 0.1965, 0.3261], ["C", "4e", 0.092, 0.6346, 0.2686], ["C", "4e", 0.325, 0.6462, 0.3882], ["H", "4e", 0.4169, 0.7026, 0.4218], ["H", "4e", 0.4245, 0.5985, 0.4544], ["N", "4e", 0.2531, 0.042, 0.3923], ["N", "4e", 0.2719, 0.1904, 0.4428], ["S", "4e", 0.4182, 0.1074, 0.5071], ["Cl", "4e", 0.065, 0.7111, 0.726], ["Cl", "4e", 0.1094, 0.0182, 0.8284]], "relaxed_in": "r²SCAN+rVV10", "starting_structure": "a measured one from the Crystallography Open Database"}, "ground_state": {"method": "r²SCAN+rVV10", "program": "dft", "energy_above_hull_meV_per_atom": 357, "magnetic_order": "none"}, "notes_on_the_results": {"notes": ["By Löwdin's projections, Cl1's p orbital along the axis of Vzz holds 1.27 electrons, and the two across it 1.92 each on average; Cl2's p orbital along the axis of Vzz holds 1.27 electrons, and the two across it 1.92 each on average. These counts move charge from anions to cations, so they compare only between sites with like neighbours, and to about 0.03 electron. In our tests such counts followed large changes of a gradient, but not always those of about 10%.", "Where the asymmetry is near 1, Vzz's sign and axis say little."]}, "run_times": {"this_property": ["r²SCAN+rVV10 single point with electric field gradients (44 atoms, 72 k-points): 23 s on 16 vCPUs (Intel Xeon).", "r²SCAN+rVV10 single point (44 atoms, 72 k-points): 33 s on 16 vCPUs (AMD EPYC).", "Together these used 15 vCPU-minutes."]}}